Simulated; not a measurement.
{"formula": "CaMgAmNbO6", "space_group": "Pc", "property": "refractive index and optical absorption", "method": {"name": "r²SCAN by independent particles, moved to HSE06's gap, without excitons, local fields, phonons or spin–orbit coupling", "program": "dft", "known_error": "We have no test on magnets, and in our tests on 54 other crystals with direct gaps over 1.2 eV, it missed the refractive index measured below the gap by 3% on average."}, "notes": ["Spin–orbit coupling, which is left out, splits a partly filled f shell, and may change the gap and this spectrum markedly.", "The onsets share the error of HSE06's gap. We have no test on such magnets, and in our tests on four magnetic dioxides of actinides HSE06 missed the measured gap by 0.3 eV on average.", "Coordinates of k are in the reciprocal axes of the conventional cell.", "The remaining notes are on the crystal's structure and ground state.", "Nearly all the compounds of Am from which the hull is built are copies of like elements' compounds, so a missing competing phase is likelier than usual.", "A partly filled 5f shell has several states in r²SCAN, and a calculation can end in one that is up to 0.1 eV per atom above the lowest, with another gap and another ranking of the magnetic orders. In our tests against measurement, r²SCAN bound trivalent americium too weakly, by about 0.8 eV for each Am atom, and tetravalent by 0.4. So it can make americium divalent where it really isn't.", "The ground state's moments on americium are the spins alone, without the orbital moments that spin–orbit coupling brings. In trivalent americium, the usual kind, the orbital moment cancels the spin, so americium may really have no moment.", "r²SCAN puts the filled 5f levels of americium too high and the empty ones too low, so the real gap may be much wider than r²SCAN's, as it was by 1.5 to 2 eV in our tests of three dioxides.", "The ground state's two gaps alone don't show whether spin–orbit coupling has inverted the bands.", "With spin–orbit coupling a gap in r²SCAN is usually too narrow, unless the bands are inverted, so it needn't be nearer the real one than the gap without.", "r²SCAN can choose the wrong magnetic order, or give one to a crystal that really has none."], "caution": "Some of these results are doubtful; see the notes after them.", "values": {"refractive_index_at_long_wavelengths": 2.04, "electronic_permittivity": 4.14, "refractive_index_at_589_nm": 2.09, "refractive_index_at_589_nm_by_polarisation": {"along b": 2.08, "at 12° from c": 2.09, "at 23° from a": 2.1}, "birefringence_at_long_wavelengths": 0.017, "birefringence_at_589_nm": 0.021, "abbe_number": 22, "onset_of_direct_absorption_at_1_per_μm_eV": 3.24, "onset_above_band_gap_eV": 0.18, "onset_of_direct_absorption_at_10_per_μm_eV": 3.35, "direct_absorption_at_589_nm_per_μm": 0, "efficiency_of_an_ideal_solar_cell_0.5_μm_thick_by_direct_absorption_percent": 2.3}, "structure": {"cell": {"a": 5.48, "b": 5.63, "c": 9.536, "beta": 124.89}, "sites": [["Ca", "2a", 0, 0.199, 0], ["Mg", "2a", 0.2414, 0.2487, 0.7504], ["Am", "2a", 0.483, 0.2973, 0.4972], ["Nb", "2a", 0.7406, 0.2481, 0.2488], ["O", "2a", 0.0864, 0.0572, 0.2969], ["O", "2a", 0.4021, 0.4371, 0.2104], ["O", "2a", 0.5088, 0.0524, 0.7026], ["O", "2a", 0.5841, 0.2773, 0.0055], ["O", "2a", 0.8943, 0.2158, 0.4961], ["O", "2a", 0.9804, 0.4591, 0.7986]], "relaxed_in": "r²SCAN", "starting_structure": "a guess, made by putting other elements into another crystal's structure, with its cell estimated from like compounds, by learned potentials and a fit to DFT's volumes"}, "ground_state": {"method": "r²SCAN", "program": "dft", "energy_above_hull_meV_per_atom": 16, "magnetic_order": "ferromagnetic"}, "notes_on_the_results": {"notes": ["Every transition is moved up by 2.61 eV, which makes the least direct gap 3.23 eV, as in HSE06. The band gap in HSE06 is 3.06 eV, and without phonons nothing is absorbed between the two.", "The transition across r²SCAN's least direct gap, at a point near k = (0, 0.31, 0), is forbidden or nearly so: its Kane energy 2|p|²/m is under 0.01 eV. No transition at that point up to 3.0 eV higher has a mean Kane energy of 1 eV.", "The polarisations' onsets lie close together: their spread, from where one reaches 1 per μm to where all do, is 0.05 eV.", "Up to 10 eV, the mean ε₂, smoothed by 0.1 eV, has peaks of 2.0 at 3.5 eV, 1.6 at 5.5 eV and 5.8 at 7.9 eV.", "Sunlight (AM1.5G) offers 1.6 mA/cm² above the band gap of 3.06 eV, of which a film 500 nm thick on a mirror, with no reflection at its front, absorbs 0.9 by direct transitions. With only the radiative loss of a perfect absorber with that gap, a film's efficiency would be 2.3%. That is as uncertain as the absorption near the edge.", "The shift exceeds the gap that it corrects, so the strength of the absorption near the edge is uncertain. Where that absorption is strong, the index is uncertain too, even at long wavelengths. In a magnet one shift for all transitions is crude, and those within an ion's own shell, which colour many such crystals, are missing. With Am, spin–orbit coupling could lower the edge by anything from almost nothing to about 1.2 eV, and no value from this spectrum is corrected for that. If p, d or f levels of Am form a band edge, spin–orbit coupling mixes them, which can brighten a weak or forbidden transition, though not one that parity forbids. r²SCAN misplaces the f levels of Am, so the transitions from or to them are unreliable."]}, "run_times": {"this_property": ["HSE06 single point with band energies, 2 runs (20 atoms, 36 k-points, bands at 9 k-points, spin-polarised): 11 to 12 min each on 16 vCPUs (Intel Xeon).", "PBEsol+U single point, 2 runs (20 atoms, 12 k-points, spin-polarised): 28 to 45 s each on 4 vCPUs (Intel Xeon).", "PBEsol+U search for the lowest filling of the orbitals (20 atoms, 12 k-points, spin-polarised, light settings): 2.5 min on 4 vCPUs (Intel Xeon).", "r²SCAN single point with independent-particle optics, 2 runs (20 atoms, 192 k-points, spin-polarised): 2.4 min (1 k-point for the optics, 70 empty bands) and 12 min (99 empty bands, k·p interpolation between the k-points) on 16 vCPUs (Intel Xeon).", "Together these used 10 vCPU-hours."]}}